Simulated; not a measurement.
{"formula": "Sc4SnCBi", "space_group": "Cmcm", "property": "electric field gradients and quadrupole couplings", "method": {"name": "r²SCAN", "program": "dft", "known_error": "In our tests on 74 crystals, 83 quadrupole couplings of various elements lay typically 10% from the measured ones, and within 25% four times in five, though small ones can be far off."}, "notes": ["The gradients are for atoms at rest. Vzz is the tensor's principal value of largest size. A coupling is the size of eQVzz/h, for the isotope's tabulated quadrupole moment Q (Stone, IAEA, INDC(NDS)-0833, 2021, and for Bi arXiv:2503.19488). A site's number counts its element's sites in the structure's order. The gradients are calculated with harder PAW data than usual, which can change the gradients at elements other than Bi by about a tenth.", "Spin–orbit coupling is left out, which can move the gradients at and beside Sn and Bi. In our tests it moved some heavy elements' by next to nothing, and Bi's in Bi₂Se₃ by over half."], "caution": "Some of these results are doubtful; see the notes after them.", "structure": {"cell": {"a": 6.339, "b": 14.974, "c": 6.341}, "sites": [["Sc", "4c", 0, 0.0962, 0.25], ["Sc", "4c", 0, 0.3997, 0.25], ["Sc", "8d", 0.25, 0.25, 0], ["Sn", "4c", 0, 0.8938, 0.25], ["C", "4c", 0, 0.249, 0.25], ["Bi", "4c", 0, 0.6025, 0.25]], "relaxed_in": "r²SCAN", "starting_structure": "a calculated one from the Alexandria database"}, "values": {"sites": {"Sc1": {"Vzz_1e21_V_per_m2": -6.19, "asymmetry": 0.3, "isotope": "45Sc", "quadrupole_coupling_size_MHz": 32.9, "highest_NQR_line_MHz": 7.0}, "Sc2": {"Vzz_1e21_V_per_m2": -5.42, "asymmetry": 0.35, "isotope": "45Sc", "quadrupole_coupling_size_MHz": 28.9, "highest_NQR_line_MHz": 6.11}, "Sc3": {"Vzz_1e21_V_per_m2": -11.3, "asymmetry": 0.23, "isotope": "45Sc", "quadrupole_coupling_size_MHz": 60.3, "highest_NQR_line_MHz": 12.9}, "Sn": {"Vzz_1e21_V_per_m2": -4.89, "asymmetry": 0.02}, "C": {"Vzz_1e21_V_per_m2": 0.36, "asymmetry": 0.06}, "Bi": {"Vzz_1e21_V_per_m2": -11.3, "asymmetry": 0.11, "Vzz_axis": "along b (towards a neighbouring Sc)", "isotope": "209Bi", "quadrupole_coupling_size_MHz": 116, "highest_NQR_line_MHz": 19.2}}}, "ground_state": {"method": "r²SCAN", "program": "dft", "energy_above_hull_meV_per_atom": 35, "magnetic_order": "none"}, "notes_on_the_results": {"notes": ["By Löwdin's projections, Bi's p orbital along the axis of Vzz holds 1.37 electrons, and the two across it 1.33 each on average. These counts move charge from anions to cations, so they compare only between sites with like neighbours, and to about 0.03 electron. In our tests an imbalance of under 0.2 electron followed the gradient poorly.", "At Sc1, Sc2, Sc3, Sn and C, a coarser mesh of k-points may change the gradient by up to a quarter, or by 0.04 × 10²¹ V/m² where it is small."]}, "run_times": {"this_property": ["r²SCAN single point with electric field gradients, 2 runs (14 atoms, 800 eV cutoff): 34 s (288 k-points) and 45 s (600 k-points) on 16 vCPUs (AMD EPYC).", "r²SCAN single point (14 atoms, 288 k-points): 16 s on 16 vCPUs (AMD EPYC).", "Together these used 25 vCPU-minutes."]}}